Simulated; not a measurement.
{"formula": "WCo3", "space_group": "P-6m2", "property": "core-level shift in X-ray photoemission", "of": {"line": "W 4f", "reference": "tungsten, in space group 229"}, "method": {"name": "r²SCAN without spin–orbit coupling, with a core electron lifted to the Fermi level on one atom in a supercell of 72 atoms, and the valence electrons relaxed (ΔSCF). Our own script subtracts the reference crystal's result", "program": "VASP 6.6.1", "known_error": "Our only tests on magnets were ten lines of Fe, Co, Ni, NiO, Co₃Sn₂S₂, CuBi₂O₄ and VN (to which r²SCAN gives moments), of which divalent Cu's lay 1.5 eV below the measured one, and the others from 0.7 below to 0.4 above, while in ionic oxides without moments most lines were about 1 eV too high."}, "notes": ["A positive shift is a higher binding energy than the reference's. The initial-state part is from the level's depth in the ground state, and the screening part is positive where the hole is screened less well than in the reference. Satellites, vibrations and surfaces are left out.", "The level's depth is from the crystal's own cell, and the screening part from two runs of the supercell with the same settings, with the hole and without. There the hole's atom is a species of its own, and the others may have softer PAW files.", "The reference was calculated at its measured structure.", "The remaining notes are on the crystal's structure and ground state.", "r²SCAN can give a metal moments that are too large, or that the real one lacks, and can choose the wrong order."], "structure": {"cell": {"a": 2.624, "c": 8.227}, "sites": [["W", "1a", 0, 0, 0], ["Co", "1b", 0, 0, 0.5], ["Co", "2h", "1/3", "2/3", 0.2674]], "relaxed_in": "r²SCAN", "starting_structure": "an ordered model of a disordered alloy, made by putting other elements into a structure from the Materials Project or the Crystallography Open Database and relaxing it with the learned potential PET-OMat"}, "values": {"binding_energy_from_the_fermi_level_eV": 30.66, "binding_energy_shift_eV": -0.74, "initial_state_part_eV": -0.61, "screening_part_eV": -0.13, "counted_from": "the Fermi level", "reference_counted_from": "the Fermi level"}, "ground_state": {"method": "r²SCAN", "program": "our DFT code", "energy_above_hull_meV_per_atom": 305, "magnetic_order": "antiferromagnetic"}, "notes_on_the_results": {"notes": ["The spins were started in the crystal's antiferromagnetic order. The reference, tungsten, is calculated with no moments allowed, so any shift includes what the moments themselves do.", "The remaining notes are on the crystal's structure and ground state.", "Another structure of this formula, a measured one (COD 1524836) in space group P6_3/mmc, lies 217 meV per atom below the crystal."]}, "run_times": {"this_property": ["VASP, r²SCAN ground state with its core levels, 2 runs: 26 s (1 atom, 24×24×24 k-mesh) and 4.8 min (8 atoms, 1,083 k-points, spin-polarised) on 16 vCPUs (AMD EPYC).", "VASP, r²SCAN ΔSCF core-level binding energy from a ground state and a core-hole run, 2 runs: 5.2 min (27 atoms, 4×4×4 k-mesh) and 45 min (72 atoms, 32 k-points, spin-polarised) on 16 vCPUs.", "Together these used 15 vCPU-hours.", "Its runs, timed or not, include those on its reference."]}}